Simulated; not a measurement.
{"formula": "Zn(NH3)2(NH2)Br", "space_group": "P2_1/c", "property": "electric field gradients and quadrupole couplings", "method": {"name": "r²SCAN+rVV10", "program": "dft", "known_error": "In our tests on 74 crystals, 83 quadrupole couplings of various elements lay typically 10% from the measured ones, and within 25% four times in five, though small ones can be far off."}, "notes": ["The gradients are for atoms at rest. Vzz is the tensor's principal value of largest size. A coupling is the size of eQVzz/h, for the isotope's tabulated quadrupole moment Q (Stone, IAEA, INDC(NDS)-0833, 2021). A site's number counts its element's sites in the structure's order.", "Our tests had no ²H, and no ¹⁴N in a molecule. Where water or a CH₃, NH₃ or NH₄ group turns, a measured coupling is an average, and can be far smaller.", "The remaining notes are on the crystal's structure and ground state.", "The gap in r²SCAN+rVV10 is typically 20 to 30% too narrow, by our tests."], "caution": "Some of these results are doubtful; see the notes after them.", "structure": {"cell": {"a": 7.367, "b": 5.92, "c": 14.225, "beta": 119.25}, "sites": [["Zn", "4e", 0.1173, 0.1377, 0.2794], ["N", "4e", 0.1491, 0.6981, 0.7864], ["N", "4e", 0.2824, 0.2417, 0.4372], ["N", "4e", 0.2781, 0.246, 0.2034], ["H", "4e", 0.232, 0.7417, 0.7492], ["H", "4e", 0.2315, 0.1148, 0.9568], ["H", "4e", 0.2358, 0.7434, 0.8652], ["H", "4e", 0.2272, 0.109, 0.6592], ["H", "4e", 0.2769, 0.1151, 0.4847], ["H", "4e", 0.2692, 0.1212, 0.1516], ["H", "4e", 0.4346, 0.2349, 0.9574], ["H", "4e", 0.4313, 0.2327, 0.7591], ["Br", "4e", 0.234, 0.7534, 0.058]], "relaxed_in": "r²SCAN+rVV10", "starting_structure": "a calculated one from the Open Quantum Materials Database"}, "values": {"sites": {"Zn": {"Vzz_1e21_V_per_m2": -6.59, "asymmetry": 0.26, "isotope": "67Zn", "quadrupole_coupling_size_MHz": 19.4, "highest_NQR_line_MHz": 5.76}, "N1": {"Vzz_1e21_V_per_m2": -4.34, "asymmetry": 0.94, "isotope": "14N", "quadrupole_coupling_size_MHz": 2.14, "highest_NQR_line_MHz": 2.11}, "N2": {"Vzz_1e21_V_per_m2": -5.22, "asymmetry": 0.04, "isotope": "14N", "quadrupole_coupling_size_MHz": 2.58, "highest_NQR_line_MHz": 1.96}, "N3": {"Vzz_1e21_V_per_m2": -5.21, "asymmetry": 0.04, "isotope": "14N", "quadrupole_coupling_size_MHz": 2.58, "highest_NQR_line_MHz": 1.96}, "H1": {"Vzz_1e21_V_per_m2": 3.65, "asymmetry": 0.06, "isotope": "2H", "quadrupole_coupling_size_MHz": 0.252, "highest_NQR_line_MHz": 0.193}, "H2": {"Vzz_1e21_V_per_m2": 3.35, "asymmetry": 0.08, "isotope": "2H", "quadrupole_coupling_size_MHz": 0.231, "highest_NQR_line_MHz": 0.178}, "H3": {"Vzz_1e21_V_per_m2": 3.67, "asymmetry": 0.06, "isotope": "2H", "quadrupole_coupling_size_MHz": 0.254, "highest_NQR_line_MHz": 0.194}, "H4": {"Vzz_1e21_V_per_m2": 3.37, "asymmetry": 0.08, "isotope": "2H", "quadrupole_coupling_size_MHz": 0.233, "highest_NQR_line_MHz": 0.179}, "H5": {"Vzz_1e21_V_per_m2": 3.28, "asymmetry": 0.08, "isotope": "2H", "quadrupole_coupling_size_MHz": 0.227, "highest_NQR_line_MHz": 0.175}, "H6": {"Vzz_1e21_V_per_m2": 3.28, "asymmetry": 0.08, "isotope": "2H", "quadrupole_coupling_size_MHz": 0.227, "highest_NQR_line_MHz": 0.175}, "H7": {"Vzz_1e21_V_per_m2": 3.33, "asymmetry": 0.09, "isotope": "2H", "quadrupole_coupling_size_MHz": 0.23, "highest_NQR_line_MHz": 0.178}, "H8": {"Vzz_1e21_V_per_m2": 3.34, "asymmetry": 0.09, "isotope": "2H", "quadrupole_coupling_size_MHz": 0.231, "highest_NQR_line_MHz": 0.178}, "Br": {"Vzz_1e21_V_per_m2": -3.07, "asymmetry": 0.56, "Vzz_axis": "at 89° to the line to its nearest atom, an H", "isotope": "79Br", "quadrupole_coupling_size_MHz": 22.9, "highest_NQR_line_MHz": 12.0}}}, "ground_state": {"method": "r²SCAN+rVV10", "program": "dft", "energy_above_hull_meV_per_atom": 0, "magnetic_order": "none"}, "notes_on_the_results": {"notes": ["By Löwdin's projections, Br's p orbital along the axis of Vzz holds 1.92 electrons, and the two across it 1.88 each on average. These counts move charge from anions to cations, so they compare only between sites with like neighbours, and to about 0.03 electron. In our tests an imbalance of under 0.2 electron followed the gradient poorly.", "Where the asymmetry is near 1, Vzz's sign and axis say little."]}, "run_times": {"this_property": ["r²SCAN+rVV10 single point with electric field gradients (52 atoms, 80 k-points): 33 s on 16 vCPUs (Intel Xeon).", "r²SCAN+rVV10 single point (52 atoms, 80 k-points): 51 s on 16 vCPUs (Intel Xeon).", "Together these used 22 vCPU-minutes."]}}